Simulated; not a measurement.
{"formula": "Zr4BBr6", "space_group": "Pbam", "property": "relaxed structure and formation energy", "method": {"name": "r²SCAN+rVV10", "program": "dft"}, "notes": ["A learned potential took the relaxation's first steps, and DFT finished it. No distortion of lower symmetry was looked for, except any that an order of spins or orbitals brings, so the crystal may be unstable against one.", "The hull is built from a list of measured and predicted phases of these elements, in the same method. Most of those were relaxed by a learned potential and then loosely by DFT, which in a few left the potential's cell as it was.", "In our tests the cohesive energies of 22 transition metals missed by 0.4 eV per atom on average, and a compound carries its elements' errors in proportion.", "The states at the Fermi level are averaged over about 0.1 eV.", "A label such as Zr1 counts that element's sites, in the structure's order.", "Our list of phases has no other structure of this formula, so none was compared."], "structure": {"cell": {"a": 12.323, "b": 12.844, "c": 3.646}, "sites": [["Zr", "4g", 0.1168, 0.1377, 0], ["Zr", "4h", 0.0978, 0.9238, 0.5], ["B", "2a", 0, 0, 0], ["Br", "4g", 0.2372, 0.8197, 0], ["Br", "4h", 0.0127, 0.2623, 0.5], ["Br", "4h", 0.2349, 0.5662, 0.5]], "relaxed_in": "r²SCAN+rVV10", "before_relaxation": {"source": "a guess, made by putting other elements into another crystal's structure, and relaxing or resizing it with learned potentials", "space_group": "Pbam", "cell": {"a": 12.526, "b": 12.928, "c": 3.644}, "sites": [["Zr", "4g", 0.1194, 0.1353, 0], ["Zr", "4h", 0.0941, 0.9219, 0.5], ["B", "2a", 0, 0, 0], ["Br", "4g", 0.2292, 0.8126, 0], ["Br", "4h", 0.0195, 0.2611, 0.5], ["Br", "4h", 0.237, 0.5591, 0.5]]}}, "values": {"formation_energy_eV_per_atom": -1.462, "energy_above_hull_meV_per_atom": 0, "cohesive_energy_eV_per_atom": 5.02, "band_gap_eV": 0.0, "states_at_fermi_level_per_eV_per_atom": 0.3, "unenhanced_sommerfeld_coefficient_mJ_per_K2_per_mol_of_atoms": 0.7, "density_g_per_cm3": 4.92, "volume_Å3_per_atom": 26.23, "magnetic_order": "none", "dimensions_of_bonding": 3, "is_polar": false, "nearest_neighbours_Å": {"Zr–B": 2.28, "Zr–Br": 2.74}, "neighbours": {"Zr1": "1 B at 2.28 Å, 5 Br (4 at 2.74 and 1 at 2.95 Å) and 4 Zr at 3.31 Å [ZrBBr₅ octahedron, angles 80 to 99°]", "Zr2": "2 B at 2.39 Å (99° apart), 4 Br (1 at 2.75, 1 at 2.76 and 2 at 2.84 Å) and 5 Zr (1 at 3.10 and 4 at 3.31 Å) [ZrB₂Br₄ octahedron, angles 80 to 99°]", "B": "6 Zr (2 at 2.28 and 4 at 2.39 Å)", "Br1": "3 Zr (2 at 2.84 and 1 at 2.95 Å)", "Br2": "3 Zr (2 at 2.74 and 1 at 2.75 Å)", "Br3": "3 Zr (2 at 2.74 and 1 at 2.76 Å)"}, "lowest_mixture_of_other_formulas": [{"formula": "Zr6BBr12", "space_group": "R-3", "share_of_atoms": 0.576, "formation_energy_eV_per_atom": -1.568, "structure_is_by_analogy": true}, {"formula": "Zr2BBr2", "space_group": "R-3m", "share_of_atoms": 0.303, "formation_energy_eV_per_atom": -1.352, "structure_is_from": "Alexandria"}, {"formula": "ZrBr", "space_group": "R-3m", "share_of_atoms": 0.121, "formation_energy_eV_per_atom": -1.182, "structure_is_from": "the Materials Project"}], "energy_above_that_mixture_meV_per_atom": -7}, "notes_on_the_results": {"notes": ["Through its 5 Br, Zr1 shares edges with 2 Zr, and corners with 6 Zr (Zr–Br–Zr 74 to 138°). Through its 4 Br, Zr2 shares corners with 8 Zr (Zr–Br–Zr 74 to 138°). That count leaves out B.", "The formation energy is relative to ω-Zr (lower in r²SCAN+rVV10 than its usual form), α-rhombohedral B and solid Br₂.", "Weak moments appear on a coarse mesh of k-points, but not on the finest."], "on_the_method": {"known_error": "On compounds with a large volume per atom in our tests, it missed measured formation enthalpies by 0.06 eV per atom and volumes by 1.7% on average. Its competing phases and elements may have used any of our builds. Put on one zero, their energies agreed within 0.13 meV per atom in nine of ten, but about one magnetic run in fifty ended in another state."}}, "run_times": {"relaxation_and_ground_state": ["The learned potential PET-MAD, first guess at the structure, which DFT may not use (22 atoms): 13 s on 4 vCPUs (AMD EPYC).", "r²SCAN+rVV10 single point, 16 runs (spin-polarised): from 8 s (22 atoms, 32 k-points, light settings) to 52 s (44 atoms, 16 k-points, light settings) on 16 vCPUs, summing to 6.2 min.", "r²SCAN+rVV10 single point (22 atoms, 32 k-points, light settings): 27 s on 4 vCPUs (Intel Xeon).", "r²SCAN+rVV10 relaxation, 3 runs (22 atoms, spin-polarised, 8 steps): from 48 s (90 k-points) to 93 s (162 k-points) on 16 vCPUs (AMD EPYC), summing to 3.8 min.", "r²SCAN+rVV10 single point with band energies (22 atoms, 108 k-points, bands at 87 k-points): 19 s on 16 vCPUs (AMD EPYC).", "Together these used 2.8 vCPU-hours."]}}